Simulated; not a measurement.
{"formula": "K3NaCu2F9", "space_group": "P-3m1", "property": "orbital make-up of the electronic states", "method": {"name": "r²SCAN, with Löwdin's projections of the states", "program": "our DFT code", "known_error": "In our tests on 61 crystals, our DFT code and VASP agreed within 0.05 eV on a centre and 1 point on a share nine times in ten, but another choice of orbitals often changes a share by 10 to 60% of itself, and typically moves a centre by 0.1 eV, or by 0.3 for an early metal's d and 0.7 for a metal's p."}, "notes": ["Our DFT code projects the states on free atoms' orbitals, made orthogonal by Löwdin's method, and our own script averages over energy, so counts and shares are approximate.", "A shell's centre is the mean energy of the middle 80% of its filled states, over all its element's atoms, and its marks are the means around their 10% and 90% points. Its count includes its share of the bonds, so a formally empty shell has one too.", "What a shell has below the lowest energy that is counted, as in the 2s bands of N, O and F, is left out, so its count can be short.", "Energies are from the valence-band top, and states are counted down to −12 eV, or −17 for K 3p. A shell may have gaps between its marks, so its centre is a mean and needn't be a level. Weight in a distant band can pull a mark far out, and the centre too.", "The shares of the highest filled and the lowest empty state are means over any states that are degenerate with them. Those within 0.3 eV can differ, since a flatter band nearby can outweigh that state.", "The rest of the states lies in shells that aren't named, such as most elements' outer s, or in no orbital, as between the atoms. Most metals' empty p shells aren't projected on, so their neighbours' counts and shares take in part of that weight.", "The remaining notes are on the crystal's structure and ground state.", "r²SCAN can choose the wrong magnetic order, or give one to a crystal that really has none."], "caution": "The crystal's structure or ground state is in some doubt; see the notes after the results.", "values": {"filled_shells": {"K 3p": {"electrons_per_atom": 6.0, "centre_eV": -11.46, "lower_mark_eV": -11.6, "upper_mark_eV": -11.3}, "Cu 3d": {"electrons_per_atom": 8.9, "centre_eV": -3.4, "lower_mark_eV": -5.7, "upper_mark_eV": -1.5}, "F 2p": {"electrons_per_atom": 5.7, "centre_eV": -3.42, "lower_mark_eV": -5.5, "upper_mark_eV": -2.0}}, "shares_within_0.3_eV_of_the_valence_band_top_percent": {"Cu 3d": 65, "F 2p": 31, "the rest": 3}, "shares_within_0.3_eV_of_the_conduction_band_bottom_percent": {"Cu 3d": 64, "F 2p": 33, "the rest": 3}, "shares_of_the_highest_filled_state_percent": {"Cu 3d": 64, "F 2p": 33, "the rest": 3}, "shares_of_the_lowest_empty_state_percent": {"Cu 3d": 62, "F 2p": 36, "the rest": 3}}, "structure": {"cell": {"a": 5.72, "c": 7.068}, "sites": [["K", "1a", 0, 0, 0], ["K", "2d", "1/3", "2/3", 0.3464], ["Na", "1b", 0, 0, 0.5], ["Cu", "2d", "1/3", "2/3", 0.8418], ["F", "3e", 0.5, 0, 0], ["F", "6i", 0.1757, 0.8243, 0.688]], "relaxed_in": "r²SCAN", "starting_structure": "a calculated one from the Alexandria database"}, "ground_state": {"method": "r²SCAN", "program": "our DFT code", "energy_above_hull_meV_per_atom": 21, "magnetic_order": "antiferromagnetic"}, "notes_on_the_results": {"notes": ["The highest energy at which K 3p holds most of the states is −11.27 eV, and the next band begins 4.40 eV above that.", "The remaining notes are on the crystal's structure and ground state.", "In its magnetic order, a distortion strains the crystal by up to 1.9% and shifts atoms by up to 0.04 Å, which is averaged out in the structure that is given.", "Without a U, the gap in r²SCAN of a compound with moments on an open d shell can be several times too narrow."]}, "run_times": {"this_property": ["Our DFT code, r²SCAN single point with density of states (30 atoms, 60 k-points, 480-point k-mesh for the density of states, spin-polarised): 2.9 min on 16 vCPUs (Intel Xeon)."]}}